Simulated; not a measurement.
{"formula": "CaRhGe", "space_group": "P4/nmm", "property": "orbital make-up of the electronic states", "method": {"name": "r²SCAN, with Löwdin's projections of the states", "program": "our DFT code", "known_error": "In our tests on 61 crystals, our DFT code and VASP agreed within 0.05 eV on a centre and 1 point on a share nine times in ten, but another choice of orbitals often changes a share by 10 to 60% of itself, and typically moves a centre by 0.1 eV, or by 0.3 for an early metal's d and 0.7 for a metal's p."}, "notes": ["Our DFT code projects the states on free atoms' orbitals, made orthogonal by Löwdin's method, and our own script averages over energy, so counts and shares are approximate.", "A shell's centre is the mean energy of the middle 80% of its filled states, over all its element's atoms, and its marks are the means around their 10% and 90% points. Its count includes its share of the bonds, so a formally empty shell has one too.", "Energies are from the Fermi level, and states are counted down to −12 eV, or −17 for Ge 4s and Ge 4p. A shell may have gaps between its marks, so its centre is a mean and needn't be a level. Weight in a distant band can pull a mark far out, and the centre too.", "Densities of states are of both spins, and are converged to about 5%, except beside narrow peaks and in dips. Those at the Fermi level are averaged over about 0.1 eV, so beside a steep edge they take in its tail.", "The rest of the states lies in shells that aren't named, such as most elements' outer s, or in no orbital, as between the atoms. Most metals' empty p shells aren't projected on, so their neighbours' counts and shares take in part of that weight.", "The empty d shell of Ca is projected on for the shares, and not for the counts.", "The d shell of Ca is wide enough to take in part of the neighbours' states, so its weight at the Fermi level can be too high."], "structure": {"origin_choice": 2, "cell": {"a": 4.186, "c": 6.908}, "sites": [["Ca", "2c", 0.25, 0.25, 0.3234], ["Rh", "2a", 0.75, 0.25, 0], ["Ge", "2c", 0.25, 0.25, 0.8013]], "relaxed_in": "r²SCAN", "starting_structure": "a calculated one from the Open Quantum Materials Database"}, "values": {"filled_shells": {"Rh 4d": {"electrons_per_atom": 8.5, "centre_eV": -3.02, "lower_mark_eV": -4.9, "upper_mark_eV": -1.5}, "Ge 4s": {"electrons_per_atom": 1.5, "centre_eV": -9.2, "lower_mark_eV": -10.0, "upper_mark_eV": -4.8}, "Ge 4p": {"electrons_per_atom": 3.3, "centre_eV": -3.2, "lower_mark_eV": -5.0, "upper_mark_eV": -0.8}}, "states_at_the_fermi_level_per_eV_per_atom": 0.48, "mean_states_per_eV_per_atom_in_ranges_from_the_fermi_level": {"−1.5 to 0 eV": 0.36, "−0.3 to 0 eV": 0.49, "0 to 0.3 eV": 0.56, "0 to 1.5 eV": 0.64}, "shares_at_the_fermi_level_percent": {"Ca 3d": 34, "Rh 4d": 27, "Ge 4p": 25, "Ge 4s": 2, "the rest": 12}, "states_at_the_fermi_level_per_eV_per_atom_of_its_element": {"Ca 3d": 0.49, "Rh 4d": 0.39, "Ge 4s": 0.03, "Ge 4p": 0.36}}, "ground_state": {"method": "r²SCAN", "program": "our DFT code", "energy_above_hull_meV_per_atom": 13, "magnetic_order": "none"}, "notes_on_the_results": {"notes": ["Within 1.5 eV of the Fermi level the density of states, per eV and atom and averaged over about 0.1 eV, is highest (0.92) at +0.60 eV. It stays above half of that from −0.38 to +1.43 eV. Within 1.5 eV of the Fermi level it is lowest (0.23) at −0.85 eV."]}, "run_times": {"this_property": ["Our DFT code, r²SCAN single point with density of states, 2 runs (6 atoms, 405 k-points, 2,560-point k-mesh for the density of states): 30 to 32 s each on 4 vCPUs (AMD EPYC).", "Of these, the runs added for the analysis of the shells (methods run: r²SCAN) used 2.0 vCPU-minutes.", "Of these, the runs added for the analysis of the Fermi level (methods run: r²SCAN) used 2.1 vCPU-minutes.", "A calculation may also rest on runs that weren't added for it."]}}